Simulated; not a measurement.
{"material": "amorphous Ge₃₃As₂₃Se₄₄", "family": "selector and phase-change alloys", "design": {"base": "Se", "second": "As", "second_percent": 23, "third": "Ge", "third_percent": 33, "fourth": null, "fourth_percent": 0}, "nominal_atomic_percent": {"As": 23.0, "Ge": 33.0, "Se": 44.0}, "method": "One cell of this glass, which learned potentials quenched from the melt and DFT then relaxed. One cell's values scatter about the glass's. The melts were cooled under a load, which was chosen to bring six trial glasses near their measured densities. So fast a quench leaves more disorder than a real glass has, and the composition may really crystallise or unmix. VASP then calculated the cells in r²SCAN+rVV10 at one k-point, without spin. A cell counts as relaxed if no force is over 0.15 eV/Å. A learned potential proposes how the ions follow a strain or a field, and directions in which it slides are pinned. That can leave one cell's modulus a fifth too high. The moduli are Voigt's averages, an upper bound. Neighbours are counted within 0.4 Å of the sum of their covalent radii but not across four-membered rings, and their means are over the atoms. The mean bond length averages each kind of bond's median. The formation energy is from the elements' crystals and molecules, whose runs had their own cutoff and k-meshes, with no correction. The electrons' responses are plain r²SCAN's. The spectrum is of independent electrons on a finer mesh, with the empty bands raised by HSE06's shift. Tauc's line is fitted where α is 100,000 to 400,000 per cm. The index is at 1550 nm, from that spectrum alone. The index leaves out the defects' absorption, below the Tauc gap or under 0.25 eV in r²SCAN. A nearly gapless cell's index can be a fifth from the others'.", "check_against_measurements": {"summary": "Against measurements on chalcogenide films and glasses, this method's mean error, and its root-mean-square error in a change, were: density 3% low and 4% (32 cases, and 1 with no value); Young's modulus 14% low and 20% (32 cases); index 7% high and 11% (18 cases); dielectric constant κ 4% high and 24% (8 cases, and 2 with no value); Tauc gap 22% low and 29% (27 cases). Over amorphous materials of all sorts, they were 1% high and 2% for 50 bond lengths, and 1% high and 13% for 53 coordination numbers. Between like materials the Tauc gap did no better than predicting no change. There were too few cases to judge dielectric constant κ. No formation energy or thermal conductivity was compared.", "properties": {"density": {"bar": "met", "least_change_taken_as_resolved": "10%"}, "Young's modulus": {"bar": "missed, with an error in a change of 20%, against a bar of 13% and 44% for predicting no change", "least_change_taken_as_resolved": "22%"}, "refractive index": {"bar": "missed, with an error in a change of 11%, against a bar of 3.5% and 22% for predicting no change", "least_change_taken_as_resolved": "13%"}, "mean bond length": {"bar": "missed, with an error in a change of 2.7% among films, against a bar of 2% and 22% for predicting no change", "least_change_taken_as_resolved": "4%"}, "mean coordination number": {"bar": "missed, with an error in a change of 13% (15% among films), against a bar of 10% and 69% for predicting no change", "least_change_taken_as_resolved": "17%"}}, "failed": {"Tauc gap, between like materials": "an error in a change of 29%, against a bar of 9% and 24% for predicting no change"}}, "atoms_in_the_cell": {"As": 24, "Ge": 34, "Se": 45}, "density_g_per_cm3": 4.577, "youngs_modulus_gpa": 24.797, "mean_coordination": 2.932, "mean_bond_length_angstrom": 2.435, "formation_energy_ev_per_atom": -0.09, "static_dielectric_constant": 13.536, "refractive_index": 3.199, "tauc_gap_ev": 0.966, "bulk_modulus_gpa": 18.457, "shear_modulus_gpa": 9.716, "electronic_dielectric_constant": 9.139, "hse06_gap_between_levels_at_gamma_ev": 0.873, "failures": [], "structure_from_the_learned_potential": {"cubic_cell_side_angstrom": 14.083, "positions_angstrom": {"As": [[11.271, 2.82, 5.468], [13.153, 4.618, 8.017], [10.285, 12.078, 2.655], [9.055, 1.744, 5.092], [10.832, 3.809, 7.692], [8.814, 2.298, 1.6], [9.596, 2.335, 13.265], [5.457, 5.105, 9.272], [10.585, 0.587, 2.068], [12.963, 1.376, 2.567], [10.989, 6.41, 5.337], [7.906, 4.945, 6.441], [12.343, 6.69, 9.065], [0.848, 7.778, 5.998], [2.848, 6.812, 7.1], [10.043, 8.644, 11.028], [10.587, 4.519, 3.779], [12.948, 6.179, 11.418], [9.682, 9.368, 2.653], [8.196, 3.924, 4.149], [10.898, 0.283, 13.72], [5.926, 0.581, 13.069], [0.132, 8.956, 0.169], [4.363, 6.428, 5.158]], "Ge": [[0.904, 1.05, 12.937], [7.313, 1.707, 9.44], [10.727, 11.047, 6.345], [0.121, 10.998, 5.601], [0.625, 13.024, 11.648], [3.314, 1.467, 6.925], [10.521, 6.365, 11.854], [12.296, 0.256, 9.675], [8.068, 0.914, 11.809], [5.47, 4.806, 6.63], [0.662, 9.8, 2.455], [13.939, 8.383, 8.174], [2.284, 7.758, 0.683], [13.376, 5.862, 5.893], [4.038, 6.368, 12.59], [6.957, 12.146, 2.983], [7.364, 8.641, 3.186], [1.942, 3.587, 4.939], [10.324, 8.778, 4.955], [7.111, 7.506, 0.059], [12.962, 1.496, 0.14], [7.203, 6.114, 10.856], [13.137, 3.734, 11.76], [6.645, 1.185, 1.285], [3.035, 10.114, 8.8], [10.734, 8.143, 0.773], [4.022, 2.566, 13.469], [1.641, 13.428, 9.479], [13.471, 13.072, 2.843], [8.756, 12.779, 9.034], [9.826, 6.123, 7.558], [3.904, 12.141, 11.664], [6.933, 10.654, 6.424], [7.897, 2.577, 7.115]], "Se": [[1.893, 11.347, 12.699], [5.397, 3.183, 1.4], [12.971, 9.415, 4.002], [3.971, 8.993, 6.964], [1.242, 2.9, 11.44], [10.598, 13.957, 8.002], [9.547, 6.193, 0.025], [2.339, 12.081, 7.678], [10.633, 9.74, 13.059], [12.191, 11.82, 1.181], [7.632, 8.449, 10.945], [8.958, 12.782, 11.388], [12.466, 12.479, 11.174], [12.896, 7.18, 1.09], [6.72, 6.564, 2.329], [1.526, 12.032, 2.671], [4.843, 10.482, 10.258], [9.17, 4.814, 10.643], [8.439, 12.239, 1.09], [1.317, 8.952, 9.965], [2.545, 0.995, 0.525], [5.555, 12.339, 13.342], [4.183, 8.567, 13.501], [2.332, 3.789, 7.257], [2.381, 5.457, 14.015], [12.693, 12.951, 5.073], [5.605, 2.475, 5.997], [6.245, 5.365, 13.007], [2.247, 1.298, 4.654], [8.837, 10.529, 8.179], [3.57, 4.777, 3.676], [5.603, 10.205, 2.872], [2.503, 8.318, 2.974], [6.654, 13.679, 8.454], [12.793, 10.493, 7.766], [11.467, 2.212, 10.809], [0.138, 0.818, 8.382], [3.543, 6.224, 10.237], [5.531, 14.011, 2.968], [12.642, 3.843, 14.079], [13.99, 4.503, 4.064], [3.642, 0.168, 10.573], [5.214, 2.839, 9.976], [7.801, 8.363, 5.549], [8.269, 12.185, 4.98]]}}, "structure_relaxed_by_dft": {"cubic_cell_side_angstrom": 14.158, "positions_angstrom": {"As": [[11.249, 2.771, 5.407], [13.18, 4.668, 8.078], [10.403, 12.308, 2.759], [9.015, 1.77, 4.972], [10.911, 3.663, 7.684], [8.777, 2.247, 1.59], [9.438, 2.249, 13.376], [5.771, 5.288, 9.318], [10.625, 0.618, 2.069], [13.013, 1.427, 2.541], [10.944, 6.341, 5.428], [7.671, 5.052, 6.188], [12.275, 6.722, 9.127], [0.804, 7.773, 6.001], [2.83, 6.875, 7.122], [10.156, 8.721, 11.274], [10.676, 4.546, 3.752], [13.087, 6.255, 11.442], [9.808, 9.429, 2.827], [8.264, 3.99, 4.007], [10.917, 0.3, 13.793], [6.059, 0.428, 13.324], [0.084, 9.053, 0.184], [4.346, 6.302, 5.19]], "Ge": [[0.907, 1.097, 12.994], [7.913, 1.967, 9.217], [10.806, 11.04, 6.363], [0.151, 11.086, 5.623], [0.629, 13.173, 11.652], [3.405, 1.301, 6.557], [10.664, 6.428, 12.045], [12.393, 0.362, 9.687], [7.949, 0.88, 11.749], [5.006, 4.473, 6.738], [0.64, 9.932, 2.441], [13.953, 8.382, 8.181], [2.272, 7.886, 0.658], [13.362, 5.878, 5.936], [4.173, 6.408, 12.752], [6.999, 12.138, 3.115], [7.515, 8.637, 3.354], [1.835, 3.552, 4.816], [10.368, 8.739, 5.141], [7.305, 7.575, 0.24], [12.996, 1.541, 0.095], [7.303, 6.159, 11.117], [13.247, 3.793, 11.785], [6.579, 1.077, 1.489], [3.011, 10.149, 8.831], [10.808, 8.156, 0.945], [4.198, 2.348, 13.497], [1.7, 13.605, 9.532], [13.592, 13.212, 2.864], [8.871, 12.891, 9.136], [9.651, 5.836, 7.531], [3.929, 12.225, 11.691], [7.025, 10.765, 6.581], [7.566, 2.624, 6.784]], "Se": [[1.854, 11.394, 12.593], [5.334, 3.075, 1.46], [13.045, 9.553, 3.994], [3.87, 9.066, 6.911], [1.3, 2.979, 11.537], [10.72, 14.048, 8.044], [9.666, 6.186, 0.144], [2.281, 12.145, 7.761], [10.646, 9.801, 13.36], [12.251, 11.971, 1.234], [7.763, 8.516, 11.195], [9.001, 12.785, 11.472], [12.545, 12.633, 11.155], [13.01, 7.245, 1.18], [6.878, 6.563, 2.486], [1.546, 12.155, 2.558], [4.854, 10.549, 10.263], [9.309, 4.893, 10.859], [8.502, 12.298, 1.239], [1.32, 8.885, 9.949], [2.547, 0.914, 0.488], [5.44, 12.29, 13.504], [4.139, 8.676, 13.518], [2.406, 3.655, 7.121], [2.401, 5.587, 14.117], [12.88, 13.112, 5.109], [5.436, 2.438, 5.405], [6.358, 5.46, 13.337], [2.091, 1.252, 4.426], [8.987, 10.616, 8.234], [3.193, 5.064, 3.563], [5.725, 10.149, 2.988], [2.521, 8.514, 2.933], [6.905, 13.919, 8.436], [12.891, 10.56, 7.752], [11.558, 2.287, 10.895], [0.201, 0.946, 8.436], [3.784, 6.146, 10.405], [5.422, 13.873, 3.084], [12.73, 3.898, 14.106], [13.848, 4.424, 4.129], [3.738, 0.203, 10.621], [5.825, 3.058, 10.192], [7.895, 8.438, 5.731], [8.296, 12.317, 5.084]]}}, "run_times": ["melt and quench on a learned NEP in LAMMPS, and an anneal on PET-MAD-S 1.6, 6 runs (97 to 103 atoms): 1,132 to 1,187 s each on 4 vCPUs (AMD EPYC).", "r²SCAN+rVV10 relaxation in VASP, 6 runs (97 to 103 atoms): 384 to 1,350 s each on 16 vCPUs (AMD EPYC).", "r²SCAN response to a field in VASP, 4 runs (97 to 103 atoms): 1,810 to 2,389 s each on 16 vCPUs (AMD EPYC).", "r²SCAN+rVV10 force constants in VASP, 4 runs (97 to 103 atoms): 496 to 1,154 s each on 16 vCPUs (AMD EPYC, Intel Xeon).", "r²SCAN+rVV10 elastic constants in VASP, 6 runs (97 to 103 atoms): 771 to 1,140 s each on 16 vCPUs (AMD EPYC, Intel Xeon).", "HSE06 levels in VASP, 4 runs (97 to 103 atoms): 113 to 344 s each on 16 vCPUs (AMD EPYC, Intel Xeon).", "r²SCAN optical spectrum in VASP, 4 runs (97 to 103 atoms): 422 to 561 s each on 16 vCPUs (AMD EPYC, Intel Xeon)."]}